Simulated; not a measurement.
{"formula": "Ti7Zn", "space_group": "I4/mmm", "property": "magnetic ground state among collinear orders", "method": {"name": "r²SCAN", "program": "dft", "known_error": "On metals with no moment on V to Ni or in an f shell in our tests, it told rightly whether a magnet has a net moment or is an antiferromagnet in 4 of 7, gave moments to 7 of 18 that have no magnetic order, and made weak magnets' moments several times too large. Its competing phases and elements may have used any of our builds. Put on one zero, their energies agreed within 0.13 meV per atom in nine of ten, but about one magnetic run in fifty ended in another state."}, "notes": ["The moments are spins alone, and a site's is that within a sphere whose radius is about 0.4 of its atom's shortest bond.", "A label such as Ti1 counts that element's sites, in the structure's order.", "r²SCAN can give a metal moments that are too large, or that the real one lacks, and can choose the wrong order."], "caution": "Some of these results are doubtful; see the notes after them.", "values": {"magnetic_order": "antiferromagnetic", "kind_of_order_is_decided_in_this_method": true, "net_moment_μB_per_formula_unit": 0.0, "site_moments_μB": {"Ti1": [0.97, -0.97], "Ti2": [0.11, -0.11], "Ti3": [0.16, -0.16, 0.07, -0.07]}, "list_of_orders": [{"order": "the ground state's order (spins opposed in half of the Ti1–Ti1 pairs at 4.04 Å)", "energy_meV_per_magnetic_atom": -50}, {"order": "no moments", "energy_meV_per_magnetic_atom": 0}, {"order": "spins opposed in all of the Ti1–Ti1 pairs at 4.04 Å", "energy_meV_per_magnetic_atom": 2.0}, {"order": "parallel spins", "energy_meV_per_magnetic_atom": 14.5}]}, "structure": {"cell": {"a": 4.064, "c": 16.296}, "sites": [["Ti", "2a", 0, 0, 0], ["Ti", "4e", 0, 0, 0.2485], ["Ti", "8g", 0, 0.5, 0.1243], ["Zn", "2b", 0, 0, 0.5]], "relaxed_in": "r²SCAN", "starting_structure": "a calculated one from the Alexandria database"}, "ground_state": {"method": "r²SCAN", "program": "dft", "energy_above_hull_meV_per_atom": 44}, "notes_on_the_results": {"notes": ["By their coarse meshes of k-points, the list's energies can be several meV off.", "Spins are opposed in half of the Ti1–Ti1 pairs at 4.06 Å and in all at 5.75 Å. The spins form alternating (101) layers, 3.9 Å apart.", "This is the lowest state found from 12 collinear starts. The list's distances and energies, per magnetic atom, are from rougher runs with fewer k-points, on the structure relaxed from parallel spins. With the two compared states relaxed and with the full k-points, this state lies 58 meV per magnetic atom below the state without moments. The atoms that count as magnetic here are 1/7 of the Ti.", "In its magnetic order, a distortion strains the crystal by up to 0.2%, which is averaged out in the structure that is given."]}}